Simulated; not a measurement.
{"formula": "LaNiO3", "space_group": "R-3c", "property": "electric field gradients and quadrupole couplings", "method": {"name": "r²SCAN+U (U = 2.4 eV on Ni)", "program": "our DFT code", "known_error": "In our tests on 74 crystals, none a known magnet or with a U, 83 quadrupole couplings lay typically 10% from the measured ones, but small ones can be far off, and in four salts with nearly degenerate d orbitals Fe's Mössbauer splittings were mostly 1.6 to 3 times too large."}, "notes": ["The gradients are for atoms at rest. Vzz is the tensor's principal value of largest size. A coupling is the size of eQVzz/h, for the isotope's tabulated quadrupole moment Q (Stone, IAEA, INDC(NDS)-0833, 2021).", "The gradient at Ni is less sure than the known error says. In our repeats of gradients over 0.3 × 10²¹ V/m² that passed our other checks, our DFT code's and VASP's sizes differed by over a quarter at 17 of 48 sites of Ni and 12 of 44 of Ir, against 4% of all others.", "The remaining notes are on the crystal's structure and ground state.", "r²SCAN+U can choose the wrong magnetic order, or give one to a crystal that really has none."], "caution": "Some of these results are doubtful; see the notes after them.", "values": {"sites": {"La": {"Vzz_1e21_V_per_m2": 5.42, "asymmetry": 0.01, "Vzz_axis": "along c", "isotope": "139La", "quadrupole_coupling_size_MHz": 27.0, "highest_NQR_line_MHz": 5.78}, "Ni": {"Vzz_1e21_V_per_m2": -0.34, "asymmetry": 0.0, "isotope": "61Ni", "quadrupole_coupling_size_MHz": 1.34, "highest_NQR_line_MHz": 0.67}, "O": {"Vzz_1e21_V_per_m2": 11.7, "asymmetry": 0.02, "isotope": "17O", "quadrupole_coupling_size_MHz": 7.21, "highest_NQR_line_MHz": 2.16}}}, "structure": {"cell": {"a": 5.482, "c": 13.121}, "sites": [["La", "6a", 0, 0, 0.25], ["Ni", "6b", 0, 0, 0], ["O", "18e", 0.4462, 0, 0.25]], "relaxed_in": "r²SCAN+U (U = 2.4 eV on Ni)", "starting_structure": "a calculated one from the Materials Project"}, "ground_state": {"method": "r²SCAN+U", "program": "our DFT code", "energy_above_hull_meV_per_atom": 0, "magnetic_order": "ferromagnetic"}, "notes_on_the_results": {"notes": ["At Ni and O, a coarser mesh of k-points may change the gradient by up to a quarter, or by 0.04 × 10²¹ V/m² where it is small.", "The gradients are those of the magnetic state, whose order, uneven filling of the orbitals or slight distortion can give a site a gradient or an asymmetry that the structure's symmetry forbids. Where it makes a site's atoms differ, the largest is given. Vzz runs from −0.34 to −0.32 at Ni. An NQR line leaves out the hyperfine field of that order, which would split it.", "The remaining notes are on the crystal's structure and ground state.", "The crystal's relaxation began in space group P-1 with 10 atoms in the primitive cell, and ended within 0.03 Å of the higher symmetry of space group R-3c.", "The electrons with a U may settle in several states, and this is the lowest that a search found in this cell.", "The crystal comes out as a metal with its U, which suits insulators: a U favours moments, and an order of charges or orbitals that would open a gap can be missed."]}, "run_times": {"this_property": ["Our DFT code, r²SCAN+U single point with electric field gradients, 2 runs (10 atoms, spin-polarised): 2.2 min (12×12×12 k-mesh) and 5.5 min (15×15×15 k-mesh) on 16 vCPUs (AMD EPYC)."]}}